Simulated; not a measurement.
{"formula": "C10H11N3O5", "space_group": "P-1", "property": "Bader charges", "method": {"name": "r²SCAN+rVV10, with Bader's analysis of the density", "program": "our DFT code", "known_error": "In our tests on over 100 crystals, our DFT code's and VASP's mean charges of an element differed by 0.01 e in the median, and by about 0.3 e at most, in perchlorates, where our DFT code's match a calculation with all the electrons."}, "notes": ["Sites are numbered by element in the order of the structure's list, and are given only where an element's atoms differ by 0.05 e or more.", "A Bader charge is not an oxidation state: in a salt it's usually smaller, and in an alloy it also counts how the atoms share the space.", "Our own script averages the atoms' charges, and gives any maximum of the density on a bond between two like atoms of a non-metal or metalloid to those atoms.", "The remaining notes are on the crystal's structure and ground state.", "In a crystal of molecules, the gap in r²SCAN+rVV10 was typically 35 to 45% narrower than by G₀W₀ in our tests."], "structure": {"cell": {"a": 6.657, "b": 8.106, "c": 10.554, "alpha": 83.36, "beta": 77.17, "gamma": 70.43}, "sites": [["C", "2i", 0.0379, 0.3115, 0.2433], ["C", "2i", 0.1336, 0.1506, 0.1622], ["C", "2i", 0.1685, 0.1702, 0.0271], ["C", "2i", 0.1702, 0.4386, 0.2047], ["C", "2i", 0.1912, 0.9819, 0.2204], ["C", "2i", 0.1993, 0.5879, 0.7701], ["C", "2i", 0.1922, 0.6485, 0.5545], ["C", "2i", 0.2553, 0.0205, 0.9551], ["C", "2i", 0.2828, 0.8346, 0.1458], ["C", "2i", 0.3138, 0.8517, 0.0114], ["H", "2i", 0.0939, 0.5536, 0.2635], ["H", "2i", 0.1396, 0.2383, 0.429], ["H", "2i", 0.1314, 0.298, 0.9775], ["H", "2i", 0.1651, 0.9641, 0.3255], ["H", "2i", 0.181, 0.4792, 0.102], ["H", "2i", 0.3339, 0.374, 0.2238], ["H", "2i", 0.3319, 0.706, 0.1931], ["H", "2i", 0.3643, 0.188, 0.5856], ["H", "2i", 0.3809, 0.7386, 0.952], ["H", "2i", 0.4811, 0.4947, 0.6212], ["H", "2i", 0.5122, 0.1354, 0.4486], ["O", "2i", 0.2611, 0.1908, 0.7644], ["O", "2i", 0.2639, 0.5345, 0.8709], ["O", "2i", 0.2579, 0.6455, 0.4361], ["O", "2i", 0.3515, 0.9102, 0.7503], ["O", "2i", 0.3729, 0.2086, 0.4923], ["N", "2i", 0.0109, 0.2686, 0.3822], ["N", "2i", 0.2909, 0.0417, 0.8145], ["N", "2i", 0.3186, 0.5675, 0.6469]], "relaxed_in": "r²SCAN+rVV10", "starting_structure": "a measured one from the Crystallography Open Database"}, "values": {"mean_charges_e": {"C": 0.41, "H": 0.27, "O": -0.95, "N": -0.77}, "charges_of_unlike_sites_e": {"C1": 0.39, "C2": -0.01, "C3": 0.01, "C4": -0.04, "C5": -0.04, "C6": 1.57, "C7": 1.99, "C8": 0.22, "C9": 0.0, "C10": 0.0, "H1": 0.06, "H2": 0.53, "H3": 0.14, "H4": 0.1, "H5": 0.06, "H6": 0.04, "H7": 0.11, "H8": 0.62, "H9": 0.14, "H10": 0.55, "H11": 0.6, "O1": -0.51, "O2": -1.23, "O3": -1.27, "O4": -0.51, "O5": -1.22, "N1": -1.29, "N2": 0.34, "N3": -1.34}, "mean_basin_volumes_Å3": {"C": 8.5, "H": 4.5, "O": 17.3, "N": 11.5}}, "ground_state": {"method": "r²SCAN+rVV10", "program": "our DFT code", "energy_above_hull_meV_per_atom": 273, "magnetic_order": "none"}, "notes_on_the_results": {"notes": ["The basins leave out 2% of the cell, where the density is under 0.001 electrons per bohr³.", "The remaining notes are on the crystal's structure and ground state.", "Its volume ends 8% smaller than in the measured structure from which it began. The calculation leaves out thermal and zero-point expansion."]}, "run_times": {"this_property": ["Our DFT code, r²SCAN+rVV10 single point with Bader charges (58 atoms, 90 k-points): 34 s on 16 vCPUs (AMD EPYC)."]}}